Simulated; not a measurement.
{"material": "amorphous Tm₀.₇Al₀.₃O₁.₂₉N₀.₁₄ on GaN", "family": "amorphous insulators on GaN and silicon carbide", "design": {"channel": "GaN", "host": "Tm", "guest": "Al", "share": 0.3, "nitrogen": 0.1}, "what": "one cell of amorphous Tm₀.₇Al₀.₃O₁.₂₉N₀.₁₄", "formula": "Al13Tm31N6O57", "method": "Quenched from the melt with the learned potential PET-MAD, which also gave the vibrations, and relaxed with its cell in r²SCAN (our DFT code). The gap with vibrations is from one snapshot, so its difference from the gap at rest is noisy. A gap is at Γ. It passes over one filled level for every 20 anions, and up to as many empty ones that are spread over fewer than ten atoms. The optical permittivity is from r²SCAN in VASP.", "check_against_measurements": {"summary": "Barriers for holes were compared with 18 photoemission values from three groups, mostly of simple oxides on GaN. A change of insulator within one group's values was 0.63 eV off, against 1.03 eV for predicting no change, but among the metal oxides alone it was hardly better than predicting no change. Barriers for electrons failed the same check (1.6 eV off, no better than no change), and oxynitrides, the interface's own dipole and the other properties are unchecked.", "properties": {"barrier for holes": {"bar": "missed, with an error in a change of 0.63 eV, where 0.5 was allowed and predicting no change gives 1.03", "least_change_taken_as_resolved": "0.65 eV"}}, "failed": {"barrier for electrons": "an error in a change of 1.63 eV, against a bar of 0.50 and 1.60 for predicting no change"}}, "known_limit": "Against 12 measured cases on GaN and SiC, ten of this method's conduction edges were within about 0.8 eV, as often high as low. MgO's was about 3 eV too low, and that of an oxide of Al and Ti 1.5 eV too high. So a change in the barrier for electrons between insulators was no better than predicting none. Where our DFT code holds a lanthanide's 4f shell in the core, it uses pslibrary's PAW files with an added f projector. That projector was set by agreement with VASP, so a repeat in VASP isn't wholly independent.", "caveats": ["The learned potential treated Tm as Lu. DFT has Tm with its 4f shell in the core, so the edges leave out any 4f levels.", "By our own rule, a cell is partly crystallised if its cations' strongest Bragg peak is over half a perfect crystal's. Glassy ones have 0.15 to 0.4 of it, and some lie between.", "The hybrid's gaps of these glasses can miss those of real films by about 2 eV either way. Silica's is 9.9 eV against a measured 8.9 (Afanas'ev and Stesmans, 2000), and MgO's barriers on GaN are 2.3 eV for holes and 0.1 for electrons, against a measured 1.2 and 2.8 (Supardan and colleagues, 2019)."], "quench_ps": 14.1, "partly_crystallised": false, "density_g_cm3": 7.637, "optical_permittivity_zz": 3.708, "gap_ev": {"r2scan": 3.179, "hse06": 3.983, "dielectric_dependent_pbe0": 4.866, "dielectric_dependent_pbe0_with_vibrations": 4.95}, "cations": {"Al": {"anions_around": 4.077, "median_bond_angstrom": 1.803}, "Tm": {"anions_around": 6.258, "median_bond_angstrom": 2.254}}, "largest_force_left_ev_angstrom": 0.027, "structure_from_learned_potential": {"lattice_angstrom": [[11.262, 0.0, 0.0], [0.0, 11.262, 0.0], [0.0, 0.0, 11.262]], "sites_fractional": [["O", 0.7296, 0.4028, 0.1584], ["Tm", 0.759, 0.2932, 0.7359], ["O", 0.7776, 0.4781, 0.6799], ["O", 0.4398, 0.1842, 0.9172], ["N", 0.2588, 0.433, 0.9797], ["O", 0.3013, 0.0261, 0.4312], ["Al", 0.2725, 0.655, 0.4356], ["Tm", 0.5838, 0.4683, 0.2537], ["Tm", 0.1208, 0.3092, 0.7432], ["Al", 0.6782, 0.1231, 0.5119], ["Al", 0.8821, 0.983, 0.0484], ["Al", 0.4952, 0.7599, 0.1706], ["Tm", 0.8415, 0.2012, 0.25], ["N", 0.2426, 0.4934, 0.4751], ["O", 0.285, 0.7572, 0.7632], ["O", 0.9123, 0.0905, 0.9345], ["Tm", 0.2043, 0.8489, 0.1135], ["O", 0.8025, 0.0299, 0.5587], ["O", 0.7734, 0.863, 0.7393], ["Tm", 0.4388, 0.403, 0.5724], ["O", 0.216, 0.085, 0.1111], ["O", 0.1187, 0.4761, 0.1861], ["Tm", 0.4019, 0.3602, 0.8679], ["Al", 0.3944, 0.6789, 0.6756], ["O", 0.108, 0.6856, 0.0599], ["O", 0.3156, 0.2862, 0.7079], ["O", 0.5015, 0.9429, 0.8832], ["Tm", 0.5956, 0.701, 0.4444], ["N", 0.3987, 0.7291, 0.5174], ["Tm", 0.1979, 0.5932, 0.8904], ["Tm", 0.3072, 0.1453, 0.5809], ["Tm", 0.7507, 0.4505, 0.4881], ["O", 0.431, 0.3688, 0.2091], ["Tm", 0.4444, 0.9302, 0.5178], ["O", 0.9655, 0.544, 0.548], ["O", 0.1339, 0.2596, 0.5391], ["O", 0.7734, 0.7019, 0.5459], ["O", 0.1299, 0.2297, 0.9079], ["Tm", 0.7301, 0.4925, 0.991], ["O", 0.0985, 0.9041, 0.2701], ["Tm", 0.8695, 0.6474, 0.7029], ["N", 0.5187, 0.119, 0.5557], ["Tm", 0.6599, 0.0052, 0.201], ["Tm", 0.9563, 0.7092, 0.4527], ["O", 0.613, 0.8193, 0.2616], ["O", 0.5761, 0.716, 0.0393], ["Tm", 0.3979, 0.0484, 0.0429], ["O", 0.0241, 0.9078, 0.0249], ["Al", 0.2137, 0.3425, 0.4205], ["O", 0.7566, 0.2604, 0.546], ["O", 0.9918, 0.0935, 0.3766], ["Al", 0.957, 0.9528, 0.314], ["O", 0.5627, 0.3462, 0.7294], ["O", 0.1798, 0.2693, 0.2875], ["Tm", 0.9464, 0.2184, 0.5103], ["N", 0.9524, 0.285, 0.1159], ["O", 0.1434, 0.6992, 0.5322], ["O", 0.5416, 0.4982, 0.9318], ["O", 0.8562, 0.8437, 0.3576], ["O", 0.23, 0.6757, 0.2802], ["O", 0.4954, 0.0907, 0.1958], ["Al", 0.1012, 0.6274, 0.2074], ["O", 0.7211, 0.5873, 0.335], ["O", 0.9468, 0.835, 0.5959], ["O", 0.3419, 0.6602, 0.007], ["O", 0.9438, 0.2241, 0.7014], ["O", 0.5105, 0.7101, 0.7963], ["Tm", 0.1446, 0.2995, 0.0894], ["Tm", 0.4906, 0.2178, 0.3363], ["Tm", 0.5263, 0.1096, 0.7652], ["Tm", 0.1797, 0.081, 0.3008], ["O", 0.5759, 0.5462, 0.5568], ["O", 0.3538, 0.2771, 0.4534], ["Al", 0.85, 0.2251, 0.0031], ["Tm", 0.8772, 0.0333, 0.7424], ["O", 0.6821, 0.1244, 0.3498], ["Al", 0.1215, 0.5412, 0.577], ["O", 0.1279, 0.4971, 0.7277], ["Al", 0.7749, 0.867, 0.5746], ["O", 0.6234, 0.8731, 0.5202], ["O", 0.8018, 0.3423, 0.9124], ["O", 0.742, 0.1432, 0.0875], ["Al", 0.3634, 0.889, 0.821], ["Tm", 0.6621, 0.8245, 0.8883], ["O", 0.0734, 0.9975, 0.7485], ["Tm", 0.6071, 0.5367, 0.7418], ["O", 0.4701, 0.622, 0.2431], ["N", 0.7828, 0.8567, 0.0392], ["Tm", 0.9382, 0.7393, 0.9772], ["O", 0.2655, 0.9305, 0.9353], ["O", 0.7524, 0.6414, 0.8558], ["O", 0.0255, 0.7085, 0.8106], ["O", 0.3641, 0.9804, 0.6904], ["Tm", 0.3203, 0.5121, 0.151], ["O", 0.9654, 0.6425, 0.2765], ["O", 0.8877, 0.3507, 0.3733], ["O", 0.3937, 0.5286, 0.7217], ["Tm", 0.1113, 0.827, 0.6856], ["Tm", 0.7833, 0.7314, 0.2137], ["Al", 0.479, 0.6424, 0.9428], ["O", 0.8744, 0.0158, 0.2007], ["O", 0.8567, 0.5998, 0.0816], ["O", 0.5855, 0.369, 0.4098], ["Tm", 0.1133, 0.0488, 0.9253], ["O", 0.3898, 0.8708, 0.1466], ["O", 0.7086, 0.1174, 0.7828], ["Tm", 0.9153, 0.4543, 0.2111]]}, "structure_after_r2scan": {"lattice_angstrom": [[11.11, 0.132, 0.124], [0.132, 11.559, 0.151], [0.124, 0.151, 11.152]], "sites_fractional": [["O", 0.7279, 0.4145, 0.1635], ["Tm", 0.749, 0.2904, 0.7392], ["O", 0.7805, 0.4682, 0.6768], ["O", 0.4344, 0.1735, 0.9119], ["N", 0.256, 0.4331, 0.9722], ["O", 0.2959, 0.0323, 0.442], ["Al", 0.2778, 0.6563, 0.4278], ["Tm", 0.5786, 0.4795, 0.2599], ["Tm", 0.1139, 0.3141, 0.742], ["Al", 0.6765, 0.1253, 0.516], ["Al", 0.8873, 0.9738, 0.0503], ["Al", 0.4936, 0.757, 0.1764], ["Tm", 0.8413, 0.2009, 0.2536], ["N", 0.2505, 0.4934, 0.4661], ["O", 0.284, 0.7625, 0.7633], ["O", 0.9124, 0.0897, 0.944], ["Tm", 0.2026, 0.8342, 0.1172], ["O", 0.8022, 0.0349, 0.5645], ["O", 0.7839, 0.8756, 0.75], ["Tm", 0.4338, 0.4108, 0.5704], ["O", 0.215, 0.0927, 0.1081], ["O", 0.1197, 0.4735, 0.1893], ["Tm", 0.4056, 0.3525, 0.8664], ["Al", 0.3926, 0.6839, 0.6736], ["O", 0.1076, 0.6795, 0.0548], ["O", 0.3122, 0.2977, 0.7059], ["O", 0.5032, 0.9306, 0.8871], ["Tm", 0.6089, 0.709, 0.4546], ["N", 0.3988, 0.735, 0.5134], ["Tm", 0.2078, 0.5905, 0.8712], ["Tm", 0.3139, 0.1501, 0.5875], ["Tm", 0.7508, 0.4446, 0.4853], ["O", 0.436, 0.3731, 0.2049], ["Tm", 0.4456, 0.9329, 0.5175], ["O", 0.9659, 0.5414, 0.5261], ["O", 0.1311, 0.2704, 0.5394], ["O", 0.7866, 0.7069, 0.5637], ["O", 0.1303, 0.2277, 0.9052], ["Tm", 0.7327, 0.4921, 0.9907], ["O", 0.0999, 0.9068, 0.2735], ["Tm", 0.8926, 0.6126, 0.7013], ["N", 0.5175, 0.1162, 0.5658], ["Tm", 0.6632, 0.004, 0.2086], ["Tm", 0.956, 0.715, 0.4467], ["O", 0.6076, 0.8145, 0.2677], ["O", 0.5796, 0.7063, 0.0454], ["Tm", 0.3959, 0.0411, 0.0481], ["O", 0.0287, 0.901, 0.0241], ["Al", 0.2172, 0.3434, 0.4167], ["O", 0.7522, 0.2586, 0.5473], ["O", 0.9881, 0.0925, 0.3757], ["Al", 0.9543, 0.9539, 0.316], ["O", 0.5588, 0.3607, 0.7276], ["O", 0.1864, 0.2654, 0.2878], ["Tm", 0.947, 0.2161, 0.5115], ["N", 0.9504, 0.2883, 0.1145], ["O", 0.1435, 0.6935, 0.5289], ["O", 0.5422, 0.4994, 0.9315], ["O", 0.8495, 0.844, 0.3441], ["O", 0.2203, 0.6793, 0.2739], ["O", 0.4907, 0.0831, 0.2034], ["Al", 0.0968, 0.6213, 0.2034], ["O", 0.7206, 0.5885, 0.3413], ["O", 0.9554, 0.855, 0.5729], ["O", 0.3396, 0.6576, 0.0025], ["O", 0.9407, 0.2236, 0.7038], ["O", 0.5118, 0.7087, 0.7952], ["Tm", 0.1464, 0.296, 0.0861], ["Tm", 0.4919, 0.2261, 0.3265], ["Tm", 0.529, 0.0877, 0.7713], ["Tm", 0.1794, 0.0797, 0.302], ["O", 0.5746, 0.5511, 0.5565], ["O", 0.3585, 0.279, 0.4551], ["Al", 0.8464, 0.2237, 0.0071], ["Tm", 0.8796, 0.0388, 0.7487], ["O", 0.6781, 0.1248, 0.3534], ["Al", 0.1211, 0.538, 0.5633], ["O", 0.0997, 0.5004, 0.7192], ["Al", 0.7848, 0.8718, 0.5865], ["O", 0.6298, 0.8747, 0.5335], ["O", 0.7989, 0.3402, 0.9131], ["O", 0.7324, 0.1555, 0.0994], ["Al", 0.3622, 0.8833, 0.8253], ["Tm", 0.6672, 0.816, 0.8893], ["O", 0.0762, 0.9962, 0.7513], ["Tm", 0.6109, 0.5414, 0.7397], ["O", 0.4557, 0.6234, 0.2453], ["N", 0.7826, 0.857, 0.043], ["Tm", 0.9442, 0.7385, 0.9686], ["O", 0.2677, 0.9278, 0.9428], ["O", 0.7588, 0.6371, 0.8475], ["O", 0.0311, 0.7108, 0.7998], ["O", 0.3648, 0.9753, 0.6942], ["Tm", 0.3163, 0.5103, 0.1414], ["O", 0.9589, 0.6427, 0.2714], ["O", 0.8876, 0.3469, 0.3734], ["O", 0.3738, 0.5395, 0.7259], ["Tm", 0.1132, 0.8339, 0.6743], ["Tm", 0.7811, 0.7274, 0.2073], ["Al", 0.4823, 0.6413, 0.945], ["O", 0.8772, 0.021, 0.1977], ["O", 0.8588, 0.5997, 0.0738], ["O", 0.5809, 0.3724, 0.4132], ["Tm", 0.1162, 0.0498, 0.9282], ["O", 0.3882, 0.8669, 0.1483], ["O", 0.7076, 0.1199, 0.7946], ["Tm", 0.914, 0.4543, 0.2121]]}, "run_times": ["r²SCAN and HSE06 on the channel's crystal in our DFT code (4 atoms): 11 s on 16 vCPUs (Intel Xeon).", "melt, quench and vibrations of the glass with PET-MAD, 6 runs (107 atoms): 1,697 to 2,006 s each on 4 vCPUs (AMD EPYC).", "r²SCAN relaxation of the glass in our DFT code, 6 runs (107 atoms): 151 to 962 s each on 16 vCPUs (AMD EPYC, Intel Xeon).", "levels of the glass in our DFT code, once with HSE06 and twice with dielectric-dependent PBE0, 6 runs (107 atoms): 214 to 385 s each on 16 vCPUs (AMD EPYC).", "melt and quench of the insulator on the channel with PET-MAD, 10 runs (288 atoms): 825 to 2,840 s each on 16 vCPUs (AMD EPYC, Intel Xeon).", "r²SCAN relaxation of the stack in our DFT code, 10 runs (378 atoms): 427 to 749 s each on 16 vCPUs (AMD EPYC, Intel Xeon)."]}